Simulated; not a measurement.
{"formula": "Ag14InSb", "space_group": "Amm2", "property": "relaxed structure and formation energy", "method": {"name": "r²SCAN", "program": "dft", "known_error": "On alloys and other crystals with few anions or none in our tests, it missed measured formation enthalpies by 0.05 eV per atom and volumes by 1.5% on average. Its competing phases and elements may have used any of our builds. Put on one zero, their energies agreed within 0.13 meV per atom in nine of ten, but about one magnetic run in fifty ended in another state."}, "notes": ["A learned potential took the relaxation's first steps, and DFT finished it. No distortion of lower symmetry was looked for, except any that an order of spins or orbitals brings, so the crystal may be unstable against one.", "The values with spin–orbit coupling rest on a further run, with no atom moved. All the others leave it out.", "The hull is built from a list of measured and predicted phases of these elements, in the same method. Most of those were relaxed by a learned potential and then loosely by DFT, which in a few left the potential's cell as it was.", "In our tests the cohesive energies of 22 transition metals missed by 0.4 eV per atom on average, and a compound carries its elements' errors in proportion.", "The states at the Fermi level are averaged over about 0.1 eV.", "A label such as Ag1 counts that element's sites, in the structure's order.", "The formation energy is relative to fcc Ag, tetragonal In and rhombohedral Sb.", "Our list of phases has no other structure of this formula, so none was compared."], "structure": {"cell": {"a": 9.574, "b": 6.015, "c": 10.105}, "sites": [["Ag", "2a", 0, 0, 0], ["Ag", "2a", 0, 0, 0.4993], ["Ag", "4c", 0.2439, 0, 0.1684], ["Ag", "4c", 0.2457, 0, 0.6691], ["Ag", "4d", 0, 0.2495, 0.7483], ["Ag", "4e", 0.5, 0.2489, 0.0862], ["Ag", "8f", 0.2413, 0.247, 0.9215], ["In", "2b", 0.5, 0, 0.8356], ["Sb", "2b", 0.5, 0, 0.3381]], "relaxed_in": "r²SCAN", "before_relaxation": {"source": "a calculated one from the Alexandria database", "space_group": "Amm2", "cell": {"a": 9.614, "b": 6.036, "c": 10.367}, "sites": [["Ag", "2a", 0, 0, 0], ["Ag", "2a", 0, 0, 0.4988], ["Ag", "4c", 0.2449, 0, 0.1655], ["Ag", "4c", 0.2464, 0, 0.6653], ["Ag", "4d", 0, 0.2497, 0.7483], ["Ag", "4e", 0.5, 0.2486, 0.0821], ["Ag", "8f", 0.2422, 0.2476, 0.9182], ["In", "2b", 0.5, 0, 0.8302], ["Sb", "2b", 0.5, 0, 0.3344]]}}, "values": {"formation_energy_eV_per_atom": 0.026, "energy_above_hull_meV_per_atom": 57, "cohesive_energy_eV_per_atom": 2.79, "band_gap_eV": 0.0, "states_at_fermi_level_per_eV_per_atom": 0.25, "unenhanced_sommerfeld_coefficient_mJ_per_K2_per_mol_of_atoms": 0.58, "density_g_per_cm3": 9.97, "volume_Å3_per_atom": 18.19, "magnetic_order": "none", "formation_energy_with_spin_orbit_eV_per_atom": 0.026, "band_gap_with_spin_orbit_eV": 0.0, "states_at_fermi_level_with_spin_orbit_per_eV_per_atom": 0.25, "dimensions_of_bonding": 3, "is_polar": true, "nearest_neighbours_Å": {"Ag–Ag": 2.86, "Ag–Sb": 2.93, "Ag–In": 2.94}, "neighbours": {"Ag1, Ag2 and Ag5": "12 Ag at 2.86 to 3.01 Å [anticuboctahedron]", "Ag3": "11 Ag at 2.89 to 3.01 Å and 1 Sb at 2.99 Å [cuboctahedron]", "Ag4": "11 Ag at 2.90 to 3.01 Å and 1 In at 2.96 Å [cuboctahedron]", "Ag6": "2 Sb at 2.93 and 2.95 Å, 2 In at 2.94 Å and 8 Ag (2 at 2.98, 5 at 2.99 and 1 at 3.02 Å) [anticuboctahedron]", "Ag7": "10 Ag at 2.86 to 3.04 Å, 1 In at 3.02 Å and 1 Sb at 3.03 Å [cuboctahedron]", "In": "10 Ag (4 at 2.94, 2 at 2.96 and 4 at 3.02 Å) and 2 Sb at 3.01 Å [anticuboctahedron]", "Sb": "10 Ag at 2.93 to 3.03 Å and 2 In at 3.01 Å [anticuboctahedron]"}, "lowest_mixture_of_other_formulas": [{"formula": "Ag", "share_of_atoms": 0.875}, {"formula": "InSb", "space_group": "F-43m", "share_of_atoms": 0.125, "formation_energy_eV_per_atom": -0.249, "structure_is_from": "the Materials Project"}], "energy_above_that_mixture_meV_per_atom": 57}, "notes_on_the_results": {"notes": ["No lower state came from starting with parallel spins."]}, "run_times": {"relaxation_and_ground_state": ["The learned potential PET-MAD, first guess at the structure, which DFT may not use (16 atoms): 15 s on 4 vCPUs (AMD EPYC).", "r²SCAN single point, 2 runs (16 atoms): 37 s (32 k-points, spin-polarised) and 37 s (120 k-points, light settings) on 4 vCPUs (Intel Xeon).", "r²SCAN single point, 3 runs (16 atoms): from 27 s (120 k-points, spin-polarised, light settings) to 92 s (864 k-points) on 16 vCPUs (Intel Xeon), summing to 2.5 min.", "r²SCAN relaxation, 2 runs (16 atoms): 34 s (144 k-points, 5 steps) and 2.0 min (864 k-points, 4 steps) on 16 vCPUs (Intel Xeon).", "r²SCAN single point with band energies (16 atoms, 180 k-points, bands at 178 k-points): 94 s on 16 vCPUs (Intel Xeon).", "r²SCAN single point with density of states (16 atoms, 75 k-points, 600-point k-mesh for the density of states): 26 s on 16 vCPUs (Intel Xeon).", "r²SCAN+SOC single point with density of states (16 atoms, 75 k-points, 600-point k-mesh for the density of states): 2.0 min on 16 vCPUs (Intel Xeon).", "Together these used 2.5 vCPU-hours."]}}